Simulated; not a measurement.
{"material": "amorphous SiO₂/largely crystalline HfO₂ with an oxide layer of 75% Cs and 25% Mg", "family": "dipole layers between amorphous silica and largely crystalline hafnia", "design": {"dopant": "Cs", "codopant": "Mg", "share": 25}, "added_cations_1e14_per_cm2": {"Cs": 5.44, "Mg": 1.81}, "method": "Learned potentials made this structure. NEP89 quenched the two films, and PET-MAD relaxed them, and then, with every mass set to 25 u, melted the middle of the stack at 5000 K, held it at 3200 K for 4.5 ps, cooled it to 1400 K in 9 ps and then to 100 K, and relaxed it. r²SCAN at 500 eV (PAW, Γ point, dipole correction) then relaxed it for up to 12 steps, towards 0.12 eV/Å. Atoms tagged 0 stayed where the potentials put them, and those tagged 2 moved as one body. The undoped stacks' and crystalline oxides' values were calculated beforehand in the DFT code, with the same PAW files. A threshold shift is the vacuum step of a blank, which is the same stack with a layer of HfO₂, less this stack's.", "check_against_measurements": "This method missed its check: for six elements, differences between mean shifts were 0.32 V off, where 0.25 was allowed and predicting no change gives 0.44. That supports a large change's direction, and not its size. The other quantities are unchecked. No measured shift was compared for Cs.", "limits": "There is no silicon channel, gate metal or fixed charge, and the layer was put at the interface by hand. The potentials have no explicit long-range electrostatics. PET-MAD's energies favour large dipoles more than r²SCAN's do, so it probably exaggerates differences between layers. The slab's free faces can set its gap. The melt's height is fixed by an assumed volume for each oxide, which the added thickness mostly repeats.", "note": "This is one small glass. Its step scatters from glass to glass by 0.6 to 1.2 V, depending on the layer, so only the mean of many is a prediction. A state's shares are as the DFT code divides it among the atoms, and another division would give other shares.", "zero_of_the_shifts": "The blank only adds HfO₂ to HfO₂, which should shift nothing, yet its vacuum step lies 0.26 ± 0.05 V from that of the stack with no layer, for an unknown cause. So the zero of these shifts is unsure by about that much, and those from the blank were mostly more negative than the measured ones.", "threshold_shift_of_all_cells_V": {"mean": -1.752, "standard_error": 0.116, "cells": 122, "mean_from_the_stack_with_no_layer": -1.481}, "r2SCAN": {"vacuum_step_hafnia_less_silica_eV": -0.897, "slab_gap_eV": 4.004, "highest_filled_state_shares": {"Si": 0.04, "O": 0.92, "Hf": 0.01, "Cs": 0.03, "Mg": 0.0}, "lowest_empty_state_shares": {"Si": 0.0, "O": 0.39, "Hf": 0.61, "Cs": 0.0, "Mg": 0.0}, "threshold_shift_V": -0.719, "largest_force_left_eV_per_angstrom": 0.105, "dopants": {"Cs": {"effective_coordination_number": 5.7, "oxygen_bond_angstrom": 3.023, "share_of_its_oxygens_on_Si": 0.73, "share_of_its_oxygens_on_Hf": 0.39}, "Mg": {"effective_coordination_number": 4.3, "oxygen_bond_angstrom": 1.989, "share_of_its_oxygens_on_Si": 0.44, "share_of_its_oxygens_on_Hf": 0.56}}, "Si_O_Si_bridges": 43, "oxygens_on_one_Si": 10, "O_O_bonds": 0}, "structure_from_the_learned_potentials": {"cell_angstrom": [10.5, 10.5, 30.0], "elements": "Si O Si O O O O O O Si O O O O Si Si O Si O Si O O O O Si O Si Si O O Si O O Si Si Si O O O Si O Si O O O Si Si Si Si O O O O O O O O O O O Si Si O O Si O O Si O O O O Hf O O O O O O O O O O O Hf Hf Hf O Hf O O O O O Hf Hf O O Hf O Hf O O O Hf O O O O Hf Hf O O Hf O O O O Hf Hf O O Hf Hf O O Hf O O Hf O O O Hf Hf O O O Hf O Hf O Hf O Cs Cs Mg O O O Cs Cs Mg Cs Cs O O", "tags": "1110101011001010111000011000011000001001101011011110011011100010000111001111212221121112122211122121222212112221222121112112111221111221122122221111111111111", "positions_angstrom": [[2.956, 9.442, 15.9], [10.427, 1.146, 10.429], [4.951, 9.576, 11.4], [9.895, 1.526, 6.254], [8.668, 3.054, 10.629], [2.95, 8.216, 5.532], [4.01, 8.669, 12.284], [3.954, 6.67, 8.956], [9.975, 4.515, 14.781], [9.43, 1.885, 11.498], [7.539, 0.433, 5.485], [5.524, 9.154, 5.457], [1.137, 7.276, 12.022], [8.316, 4.594, 7.897], [7.827, 9.833, 11.659], [4.426, 3.384, 8.78], [3.341, 2.012, 12.868], [6.977, 5.282, 8.65], [2.167, 2.247, 10.509], [0.412, 2.685, 6.797], [1.203, 8.597, 7.443], [1.874, 0.763, 8.421], [1.94, 2.366, 6.38], [6.395, 6.803, 8.283], [8.589, 4.634, 11.032], [10.326, 4.081, 6.232], [7.068, 9.426, 5.927], [8.041, 10.284, 8.526], [0.317, 2.795, 8.426], [7.371, 5.336, 10.224], [2.48, 1.012, 13.975], [9.375, 7.399, 7.477], [2.1, 6.208, 7.026], [9.219, 7.242, 5.86], [4.06, 9.236, 6.186], [2.875, 1.327, 7.231], [10.041, 2.746, 12.743], [3.12, 4.274, 8.451], [8.546, 5.795, 5.535], [9.086, 3.731, 13.668], [4.078, 9.39, 17.087], [1.636, 7.568, 6.253], [8.422, 8.498, 12.19], [5.764, 4.244, 8.426], [8.063, 2.955, 14.639], [3.596, 1.939, 11.245], [8.265, 1.59, 6.362], [5.11, 7.782, 8.718], [0.487, 6.692, 10.695], [4.53, 3.01, 10.396], [7.707, 10.083, 10.038], [0.289, 7.352, 5.327], [3.415, 0.221, 6.187], [9.931, 5.477, 10.832], [5.359, 8.644, 10.066], [9.588, 9.929, 8.191], [8.254, 4.688, 12.628], [6.282, 10.006, 12.18], [8.564, 0.715, 12.169], [7.849, 1.303, 7.941], [10.303, 8.498, 8.24], [2.657, 5.803, 8.501], [1.58, 6.039, 9.652], [7.112, 9.356, 7.559], [8.732, 4.411, 6.353], [4.313, 8.902, 7.738], [8.168, 8.371, 5.326], [1.049, 1.78, 9.454], [4.242, 0.484, 10.899], [10.346, 7.916, 9.75], [4.19, 2.051, 7.877], [7.878, 3.098, 5.861], [0.978, 1.367, 17.027], [4.229, 0.964, 20.901], [0.478, 2.984, 20.414], [7.722, 4.015, 17.357], [0.757, 4.228, 24.674], [1.621, 10.437, 13.151], [4.259, 4.228, 24.674], [0.758, 9.477, 24.674], [9.51, 1.819, 22.664], [0.852, 0.52, 21.074], [2.817, 3.684, 19.77], [7.758, 9.476, 24.673], [9.222, 3.376, 16.309], [4.246, 4.939, 18.922], [4.204, 10.147, 18.916], [4.26, 9.477, 24.674], [2.34, 7.225, 20.501], [6.009, 9.794, 22.854], [6.007, 1.821, 22.664], [9.51, 9.794, 22.853], [2.797, 9.021, 19.861], [3.555, 0.132, 14.883], [0.91, 4.553, 19.234], [2.508, 8.326, 24.245], [4.255, 7.036, 24.612], [4.157, 4.449, 17.156], [9.51, 3.077, 24.246], [10.176, 0.646, 18.751], [4.259, 5.662, 23.144], [7.761, 4.227, 24.674], [7.761, 7.035, 24.614], [4.26, 1.787, 24.621], [6.168, 7.299, 20.517], [2.508, 4.546, 22.856], [9.509, 5.452, 19.104], [1.777, 1.905, 15.169], [9.51, 4.541, 22.852], [6.009, 3.076, 24.247], [9.51, 8.326, 24.245], [7.77, 0.563, 21.025], [0.759, 7.035, 24.618], [4.26, 0.415, 23.148], [2.503, 7.072, 22.66], [4.213, 6.286, 20.894], [0.76, 1.786, 24.62], [2.347, 6.038, 18.862], [7.506, 4.606, 19.22], [9.47, 6.95, 20.536], [2.511, 1.824, 22.666], [2.41, 0.993, 18.755], [9.545, 1.494, 20.444], [2.509, 3.078, 24.249], [0.819, 5.785, 21.038], [0.437, 8.123, 19.974], [2.371, 1.929, 20.556], [6.01, 4.544, 22.856], [6.01, 7.07, 22.662], [6.193, 1.796, 20.416], [7.7, 5.723, 21.051], [5.433, 8.9, 19.772], [5.751, 0.97, 18.707], [7.76, 0.412, 23.147], [0.758, 5.664, 23.144], [7.984, 8.11, 20.091], [6.067, 6.083, 18.903], [7.759, 1.785, 24.616], [0.76, 0.414, 23.147], [0.523, 3.472, 17.515], [7.761, 5.661, 23.145], [9.512, 7.069, 22.662], [6.009, 8.327, 24.244], [2.51, 9.798, 22.857], [5.457, 2.304, 15.885], [2.253, 9.196, 10.111], [2.299, 8.528, 13.139], [5.68, 3.658, 19.795], [8.088, 2.827, 19.97], [9.657, 1.455, 16.303], [2.314, 5.125, 15.029], [7.794, 9.659, 17.721], [1.063, 9.862, 19.401], [6.189, 6.77, 12.972], [9.817, 9.298, 14.493], [1.564, 9.984, 16.645], [2.601, 8.151, 15.023]]}, "structure_after_r2SCAN": {"cell_angstrom": [10.5, 10.5, 30.0], "elements": "Si O Si O O O O O O Si O O O O Si Si O Si O Si O O O O Si O Si Si O O Si O O Si Si Si O O O Si O Si O O O Si Si Si Si O O O O O O O O O O O Si Si O O Si O O Si O O O O Hf O O O O O O O O O O O Hf Hf Hf O Hf O O O O O Hf Hf O O Hf O Hf O O O Hf O O O O Hf Hf O O Hf O O O O Hf Hf O O Hf Hf O O Hf O O Hf O O O Hf Hf O O O Hf O Hf O Hf O Cs Cs Mg O O O Cs Cs Mg Cs Cs O O", "tags": "1110101011001010111000011000011000001001101011011110011011100010000111001111212221121112122211122121222212112221222121112112111221111221122122221111111111111", "positions_angstrom": [[3.322, 9.185, 15.754], [10.413, 1.145, 10.376], [5.066, 9.489, 11.33], [9.895, 1.526, 6.254], [8.612, 3.073, 10.618], [2.95, 8.216, 5.532], [4.148, 8.512, 12.156], [3.954, 6.67, 8.956], [10.271, 4.456, 14.678], [9.443, 1.918, 11.434], [7.539, 0.433, 5.485], [5.524, 9.154, 5.457], [1.173, 7.208, 12.0], [8.316, 4.594, 7.897], [7.898, 9.865, 11.659], [4.426, 3.384, 8.78], [3.536, 1.877, 12.818], [6.977, 5.278, 8.646], [2.218, 2.142, 10.522], [0.412, 2.685, 6.797], [1.203, 8.597, 7.443], [1.874, 0.763, 8.421], [1.94, 2.366, 6.38], [6.392, 6.774, 8.211], [8.571, 4.656, 11.028], [10.326, 4.081, 6.232], [7.068, 9.426, 5.927], [8.041, 10.284, 8.526], [0.317, 2.795, 8.426], [7.346, 5.351, 10.228], [2.758, 0.802, 13.895], [9.375, 7.399, 7.477], [2.1, 6.208, 7.026], [9.219, 7.242, 5.86], [4.06, 9.236, 6.186], [2.875, 1.327, 7.231], [10.219, 2.808, 12.555], [3.12, 4.274, 8.451], [8.546, 5.795, 5.535], [9.318, 3.739, 13.577], [4.469, 9.117, 16.912], [1.636, 7.568, 6.253], [8.543, 8.542, 12.159], [5.764, 4.244, 8.426], [8.415, 2.809, 14.523], [3.688, 1.839, 11.189], [8.265, 1.59, 6.362], [5.127, 7.757, 8.678], [0.487, 6.675, 10.671], [4.559, 2.976, 10.377], [7.736, 10.129, 10.048], [0.289, 7.352, 5.327], [3.415, 0.221, 6.187], [9.909, 5.482, 10.76], [5.491, 8.619, 9.984], [9.588, 9.929, 8.191], [8.359, 4.714, 12.652], [6.348, 9.956, 12.184], [8.598, 0.768, 12.169], [7.849, 1.303, 7.941], [10.303, 8.498, 8.24], [2.657, 5.803, 8.501], [1.576, 6.018, 9.639], [7.112, 9.356, 7.559], [8.732, 4.411, 6.353], [4.313, 8.902, 7.738], [8.168, 8.371, 5.326], [1.068, 1.778, 9.449], [4.355, 0.401, 10.809], [10.37, 7.92, 9.746], [4.19, 2.051, 7.877], [7.878, 3.098, 5.861], [1.314, 1.063, 16.941], [4.668, 0.609, 20.721], [0.919, 2.631, 20.23], [8.159, 3.748, 17.206], [1.202, 3.879, 24.503], [1.875, 10.249, 13.071], [4.703, 3.879, 24.503], [1.202, 9.128, 24.504], [9.954, 1.47, 22.494], [1.29, 0.172, 20.906], [3.259, 3.324, 19.573], [8.203, 9.127, 24.503], [9.638, 3.133, 16.153], [4.695, 4.591, 18.744], [4.638, 9.82, 18.769], [4.704, 9.128, 24.503], [2.794, 6.871, 20.331], [6.454, 9.445, 22.684], [6.451, 1.472, 22.494], [9.954, 9.444, 22.683], [3.24, 8.678, 19.72], [3.87, -0.103, 14.731], [1.355, 4.217, 19.078], [2.952, 7.977, 24.074], [4.7, 6.688, 24.441], [4.648, 4.142, 16.964], [9.954, 2.728, 24.076], [10.592, 0.281, 18.6], [4.704, 5.313, 22.973], [8.205, 3.878, 24.504], [8.206, 6.686, 24.444], [4.704, 1.438, 24.45], [6.603, 6.947, 20.346], [2.953, 4.197, 22.685], [9.955, 5.127, 18.943], [2.079, 1.673, 15.1], [9.954, 4.192, 22.681], [6.454, 2.727, 24.077], [9.954, 7.977, 24.075], [8.209, 0.218, 20.86], [1.203, 6.686, 24.448], [4.705, 0.066, 22.978], [2.947, 6.723, 22.49], [4.658, 5.927, 20.729], [1.204, 1.437, 24.449], [2.8, 5.691, 18.692], [7.953, 4.258, 19.079], [9.918, 6.61, 20.376], [2.955, 1.475, 22.495], [2.825, 0.65, 18.596], [9.975, 1.144, 20.293], [2.953, 2.729, 24.078], [1.271, 5.432, 20.87], [0.888, 7.762, 19.797], [2.803, 1.59, 20.389], [6.454, 4.195, 22.685], [6.454, 6.721, 22.492], [6.638, 1.458, 20.246], [8.149, 5.369, 20.886], [5.868, 8.515, 19.532], [6.198, 0.622, 18.545], [8.204, 0.063, 22.976], [1.203, 5.314, 22.974], [8.422, 7.766, 19.972], [6.52, 5.74, 18.736], [8.203, 1.436, 24.446], [1.205, 0.065, 22.977], [0.938, 3.178, 17.352], [8.206, 5.312, 22.974], [9.956, 6.72, 22.492], [6.453, 7.978, 24.074], [2.954, 9.449, 22.686], [5.897, 1.934, 15.706], [2.245, 9.231, 10.164], [2.483, 8.302, 13.071], [6.126, 3.315, 19.641], [8.53, 2.459, 19.766], [9.996, 1.196, 16.192], [2.726, 4.804, 14.91], [8.196, 9.27, 17.594], [1.503, 9.507, 19.245], [6.388, 6.964, 13.48], [10.073, 9.187, 14.363], [1.921, 9.695, 16.481], [3.015, 7.871, 14.893]]}, "run_times": ["melt and quench of 2 cells with the learned potential PET-MAD, 64 runs (157 atoms): 2,923 to 5,324 s each on 4 vCPUs (AMD EPYC, Intel Xeon).", "r²SCAN relaxation, 126 runs (157 atoms): 111 to 1,093 s each on 16 vCPUs (AMD EPYC, Intel Xeon).", "HSE06 single point, 4 runs (157 atoms): 379 to 848 s each on 16 vCPUs (AMD EPYC, Intel Xeon)."]}